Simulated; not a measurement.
{"formula": "NdOs2Si2", "space_group": "I4/mmm", "property": "relaxed structure and formation energy", "method": {"name": "r²SCAN", "program": "our DFT code", "known_error": "On compounds of trivalent lanthanides with 4f in the core in our tests, it missed measured volumes by 1.5% and five formation enthalpies by 0.1 eV per atom on average. Its competing phases and elements may have used one too. Put on one zero, their energies agreed within 0.13 meV per atom in nine of ten, but about one magnetic run in fifty ended in another state."}, "notes": ["A learned potential took the relaxation's first steps, and DFT finished it. No distortion of lower symmetry was looked for, except any that an order of spins or orbitals brings, so the crystal may be unstable against one.", "The values with spin–orbit coupling rest on a further run, with no atom moved. All the others leave it out. The coupling's change in the states at the Fermi level is from a coarse mesh of k-points, which in our tests left it up to 0.06 per eV per atom off.", "The hull is built from a list of measured and predicted phases of these elements, in the same method. Most of those were relaxed by a learned potential and then loosely by DFT, which in a few left the potential's cell as it was.", "The states at the Fermi level are averaged over about 0.1 eV.", "The formation energy is relative to double hcp Nd, hcp Os and diamond Si.", "Our list of phases has no other structure of this formula, so none was compared.", "Nd is calculated as trivalent, with its 4f electrons held in the core, so their moment and levels are left out. Its PAW file is pslibrary's, regenerated with an added f projector that was set by agreement with VASP.", "Holding 4f in the core leaves false steps in formation energy from one lanthanide to the next. The energy above the hull mostly cancels these steps. A frozen 4f shell overstates the lanthanides' contraction. In our r²SCAN tests against measured cells, insulators' volumes were typically 2% too large with Pr or Nd and 1 to 2% too small with Dy to Tm, against 0.5% too large with Y, La or Lu.", "Its values with spin–orbit coupling are our DFT code's without it, plus the changes that VASP finds in r²SCAN, since our DFT code can't add it with our PAW files that hold 4f electrons in the core."], "structure": {"cell": {"a": 4.201, "c": 9.852}, "sites": [["Nd", "2a", 0, 0, 0], ["Os", "4d", 0, 0.5, 0.25], ["Si", "4e", 0, 0, 0.3658]], "relaxed_in": "r²SCAN", "before_relaxation": {"source": "a calculated one from the Materials Project", "space_group": "I4/mmm", "cell": {"a": 4.209, "c": 9.834}, "sites": [["Nd", "2a", 0, 0, 0], ["Os", "4d", 0, 0.5, 0.25], ["Si", "4e", 0, 0, 0.3656]]}}, "values": {"formation_energy_eV_per_atom": -0.761, "energy_above_hull_meV_per_atom": 0, "band_gap_eV": 0.0, "states_at_fermi_level_per_eV_per_atom": 0.47, "unenhanced_sommerfeld_coefficient_mJ_per_K2_per_mol_of_atoms": 1.11, "density_g_per_cm3": 11.09, "volume_Å3_per_atom": 17.39, "magnetic_order_without_4f_moments": "none", "formation_energy_with_spin_orbit_eV_per_atom": -0.76, "band_gap_with_spin_orbit_eV": 0.0, "states_at_fermi_level_with_spin_orbit_per_eV_per_atom": 0.48, "dimensions_of_bonding": 3, "is_polar": false, "nearest_neighbours_Å": {"Os–Si": 2.39, "Nd–Os": 3.24}, "neighbours": {"Nd": "8 Os at 3.24 Å and 8 Si at 3.25 Å [2 more Si at 3.60 Å]", "Os": "4 Si at 2.39 Å, 4 Os at 2.97 Å and 4 Nd at 3.24 Å", "Si": "4 Os at 2.39 Å, 1 Si at 2.64 Å and 4 Nd at 3.25 Å [1 more Nd at 3.60 Å]"}, "lowest_mixture_of_other_formulas": [{"formula": "NdOsSi2", "space_group": "P2_1/m", "share_of_atoms": 0.533, "formation_energy_eV_per_atom": -0.801, "structure_is_by_analogy": true}, {"formula": "NdOs4Si2", "space_group": "Pnnm", "share_of_atoms": 0.467, "formation_energy_eV_per_atom": -0.498, "structure_is_by_analogy": true}], "energy_above_that_mixture_meV_per_atom": -101}, "measured": ["Measured at an unlisted temperature: a = 4.163 Å and c = 9.878 Å (Hiebl et al., Solid State Communications 48, 211, 1983; COD 1538246). The relaxed volume is 1.6% larger. Only the cell is compared, since that entry's coordinates are uncertain."], "notes_on_the_results": {"notes": ["The relaxed crystal is itself among the listed phases, one from the Materials Project, and the Materials Project or the COD lists a sample in its space group.", "No lower state came from starting with parallel or opposed spins."]}, "run_times": {"relaxation_and_ground_state": ["The learned potential PET-OMat, first guess at the structure, which DFT may not use (5 atoms): 6 s on 4 vCPUs (Intel Xeon).", "Our DFT code, r²SCAN single point, 13 runs: from 6 s (5 atoms, 400 k-points, spin-polarised, light settings) to 20 s (10 atoms, 216 k-points, spin-polarised, light settings) on 4 vCPUs (AMD EPYC), summing to 2.4 min.", "Our DFT code, r²SCAN relaxation (5 atoms, 512 k-points, 5 steps): 12 s on 4 vCPUs (AMD EPYC).", "Our DFT code, r²SCAN relaxation (5 atoms, 1,125 k-points, 4 steps): 7 s on 16 vCPUs (AMD EPYC).", "Our DFT code, r²SCAN single point with band energies (5 atoms, 512 k-points, bands at 284 k-points): 13 s on 4 vCPUs (AMD EPYC)."]}}